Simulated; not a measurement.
{"formula": "La2YInC", "space_group": "P4/mmm", "property": "orbital make-up of the electronic states", "method": {"name": "r²SCAN, with Löwdin's projections of the states", "program": "our DFT code", "known_error": "In our tests on 61 crystals, our DFT code and VASP agreed within 0.05 eV on a centre and 1 point on a share nine times in ten, but another choice of orbitals often changes a share by 10 to 60% of itself, and typically moves a centre by 0.1 eV, or by 0.3 for an early metal's d and 0.7 for a metal's p."}, "notes": ["Our DFT code projects the states on free atoms' orbitals, made orthogonal by Löwdin's method, and our own script averages over energy, so counts and shares are approximate.", "A shell's centre is the mean energy of the middle 80% of its filled states, over all its element's atoms, and its marks are the means around their 10% and 90% points. Its count includes its share of the bonds, so a formally empty shell has one too.", "Energies are from the Fermi level, and states are counted down to −12 eV, or −17 for La 5d, Y 4d, In 5s, In 5p and C 2p. A shell may have gaps between its marks, so its centre is a mean and needn't be a level. Weight in a distant band can pull a mark far out, and the centre too.", "Densities of states are of both spins, and are converged to about 5%, except beside narrow peaks and in dips. Those at the Fermi level are averaged over about 0.1 eV, so beside a steep edge they take in its tail.", "The rest of the states lies in shells that aren't named, such as most elements' outer s, or in no orbital, as between the atoms. Most metals' empty p shells aren't projected on, so their neighbours' counts and shares take in part of that weight.", "The d shells of La and Y are wide enough to take in part of the neighbours' states, so their weight in the filled states and at the Fermi level can be too high.", "The f shell of La is empty in the free atom, so its count is mixed in from other states, and its weight in the filled states and at the Fermi level depends much on the projection.", "These states are calculated without spin–orbit coupling, which would split In 5p."], "structure": {"cell": {"a": 5.251, "c": 4.971}, "sites": [["La", "2e", 0, 0.5, 0.5], ["Y", "1a", 0, 0, 0], ["In", "1c", 0.5, 0.5, 0], ["C", "1b", 0, 0, 0.5]], "relaxed_in": "r²SCAN", "starting_structure": "a calculated one from the Alexandria database"}, "values": {"filled_shells": {"La 5d": {"electrons_per_atom": 2.0, "centre_eV": null, "lower_mark_eV": null, "upper_mark_eV": -0.4}, "La 4f": {"electrons_per_atom": 0.2, "centre_eV": -1.19, "lower_mark_eV": -4.2, "upper_mark_eV": -0.3}, "Y 4d": {"electrons_per_atom": 1.7, "centre_eV": null, "lower_mark_eV": null, "upper_mark_eV": -0.4}, "In 5s": {"electrons_per_atom": 1.2, "centre_eV": -4.95, "lower_mark_eV": -5.3, "upper_mark_eV": -4.3}, "In 5p": {"electrons_per_atom": 2.5, "centre_eV": -0.94, "lower_mark_eV": -2.3, "upper_mark_eV": -0.3}, "C 2p": {"electrons_per_atom": 3.2, "centre_eV": -1.73, "lower_mark_eV": -2.9, "upper_mark_eV": -0.6}}, "states_at_the_fermi_level_per_eV_per_atom": 0.35, "mean_states_per_eV_per_atom_in_ranges_from_the_fermi_level": {"−1.5 to 0 eV": 1.02, "−0.3 to 0 eV": 0.5, "0 to 0.3 eV": 0.36, "0 to 1.5 eV": 0.63}, "shares_at_the_fermi_level_percent": {"La 5d": 35, "In 5p": 21, "Y 4d": 18, "C 2p": 16, "La 4f": 5, "the rest": 5}, "states_at_the_fermi_level_per_eV_per_atom_of_its_element": {"La 5d": 0.3, "La 4f": 0.041, "Y 4d": 0.32, "In 5s": 0.005, "In 5p": 0.36, "C 2p": 0.28}}, "ground_state": {"method": "r²SCAN", "program": "our DFT code", "energy_above_hull_meV_per_atom": 39, "magnetic_order": "none"}, "notes_on_the_results": {"notes": ["Part of La 5d lies far down, among the s bands, which pull its lower mark down to −6.5 eV, and can pull its centre too, which comes out at −1.70 eV, so neither is given as a value.", "Part of Y 4d lies far down, among the s bands, which pull its lower mark down to −7.2 eV, and can pull its centre too, which comes out at −1.70 eV, so neither is given as a value.", "Within 1.5 eV of the Fermi level the density of states, per eV and atom and averaged over about 0.1 eV, is highest (1.59) at −0.95 eV. It stays above half of that from −1.43 to −0.28 eV. Within 1.5 eV of the Fermi level it is lowest (0.31) at −0.05 eV."]}, "run_times": {"this_property": ["Our DFT code, r²SCAN single point with density of states (5 atoms, 7×7×7 k-mesh, 13×13×13 k-mesh for the density of states): 20 s on 4 vCPUs (AMD EPYC)."]}}